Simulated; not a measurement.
{"formula": "Sr2RhHfO6", "space_group": "Fm-3m", "property": "electric field gradients and quadrupole couplings", "method": {"name": "r²SCAN", "program": "dft", "known_error": "In our tests on 74 crystals, none a known magnet or with a U, 83 quadrupole couplings lay typically 10% from the measured ones, but small ones can be far off, and in four salts with nearly degenerate d orbitals Fe's Mössbauer splittings were mostly 1.6 to 3 times too large."}, "notes": ["The gradients are for atoms at rest. Vzz is the tensor's principal value of largest size. A coupling is the size of eQVzz/h, for the isotope's tabulated quadrupole moment Q (Stone, IAEA, INDC(NDS)-0833, 2021).", "Spin–orbit coupling is left out, which can move the gradients at and beside Hf. In our tests it moved some heavy elements' by next to nothing, and Bi's in Bi₂Se₃ by over half.", "The gradients are those of the magnetic state, whose order, uneven filling of the orbitals or slight distortion can give a site a gradient or an asymmetry that the structure's symmetry forbids. Where it makes a site's atoms differ, the largest is given. An NQR line leaves out the hyperfine field of that order, which would split it.", "The remaining notes are on the crystal's structure and ground state.", "Without a U, r²SCAN can turn an insulating oxide or halide with moments into a metal.", "The magnetic orders were compared without spin–orbit coupling, which is strong on Rh, and can change which is lowest.", "r²SCAN can give a metal moments that are too large, or that the real one lacks, and can choose the wrong order."], "caution": "The crystal's structure or ground state is in some doubt; see the notes after the results.", "values": {"sites": {"Sr": {"Vzz_1e21_V_per_m2": 0.0}, "Rh": {"Vzz_1e21_V_per_m2": 0.0}, "Hf": {"Vzz_1e21_V_per_m2": 0.0}, "O": {"Vzz_1e21_V_per_m2": 6.69, "asymmetry": 0.0, "Vzz_axis": "along ⟨100⟩ (along its bonds to Hf and Rh)", "isotope": "17O", "quadrupole_coupling_size_MHz": 4.14, "highest_NQR_line_MHz": 1.24}}}, "structure": {"cell": {"a": 8.019}, "sites": [["Sr", "8c", 0.25, 0.25, 0.25], ["Rh", "4a", 0, 0, 0], ["Hf", "4b", 0.5, 0.5, 0.5], ["O", "24e", 0.2456, 0, 0]], "relaxed_in": "r²SCAN", "starting_structure": "a calculated one from the Alexandria database"}, "ground_state": {"method": "r²SCAN", "program": "dft", "energy_above_hull_meV_per_atom": 9, "magnetic_order": "ferromagnetic"}, "notes_on_the_results": {"notes": ["Among the atoms of O, Vzz lies along 3 different directions.", "By Löwdin's projections, O's p orbital along the axis of Vzz holds 1.54 electrons, and the two across it 1.71 each on average. These counts move charge from anions to cations, so they compare only between sites with like neighbours, and to about 0.03 electron. In our tests an imbalance of under 0.2 electron followed the gradient poorly.", "The remaining notes are on the crystal's structure and ground state.", "The Rh ions lie on a symmetry axis and, by a rough count from the net moment, may have their d level partly filled. Uniform strains that split it led to no clearly lower state, but no run started from a Jahn–Teller distortion that alternates from ion to ion. So r²SCAN could have missed a gap that needs such a distortion, or an order of the orbitals or charges."]}, "run_times": {"this_property": ["r²SCAN single point with electric field gradients (10 atoms, 15×15×15 k-mesh, spin-polarised): 23 s on 16 vCPUs (AMD EPYC).", "r²SCAN single point with electric field gradients (10 atoms, 11×11×11 k-mesh, spin-polarised): 27 s on 4 vCPUs (AMD EPYC).", "r²SCAN single point (10 atoms, 1,024 k-points, spin-polarised): 38 s on 4 vCPUs (AMD EPYC).", "Together these used 10 vCPU-minutes."]}}